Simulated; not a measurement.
{"material": "amorphous Ti₄₉Nb₃₀Si₁₄W₇ oxide", "family": "optical oxide films and glasses", "design": {"base": "Ti", "second": "W", "second_percent": 7, "third": "Si", "third_percent": 14, "fourth": "Nb", "fourth_percent": 30}, "nominal_atomic_percent": {"Nb": 9.32, "O": 68.94, "Si": 4.35, "Ti": 15.22, "W": 2.17}, "method": "One cell of this glass, which learned potentials quenched from the melt and DFT then relaxed. One cell's values scatter about the glass's. Springs kept the hot anions from pairing. So fast a quench leaves more disorder than a real glass has, and the composition may really crystallise or unmix. VASP then calculated the cells in r²SCAN+rVV10 at one k-point, without spin. A cell counts as relaxed if no force is over 0.15 eV/Å. A learned potential proposes how the ions follow a strain or a field, and directions in which it slides are pinned. That can leave one cell's modulus a fifth too high. The moduli are Voigt's averages, an upper bound. Neighbours are counted within 1.32 times the cation's usual distance to its three nearest anions, and their means are over the cations. The mean bond length averages each kind of bond's median. The formation energy is from the elements' crystals and molecules, whose runs had their own cutoff and k-meshes, with no correction. The electrons' responses are plain r²SCAN's. The spectrum is of independent electrons on a finer mesh, with the empty bands raised by HSE06's shift. Tauc's line is fitted where α is 30,000 to 200,000 per cm, and no gap is given where it ends well below the cells' lowest transitions. The index is at 633 nm, from ε∞ in a finite field, with that spectrum's dispersion.", "check_against_measurements": {"summary": "Against measurements on dense films and bulk glasses of oxides and oxynitrides, this method's mean error, and its root-mean-square error in a change, were: density 1% low and 5% (45 cases); Young's modulus 18% low and 21% (29 cases); index 1% high and 3% (34 cases); dielectric constant κ 3% low and 37% (76 cases); Tauc gap 13% low and 23% (31 cases, and 1 with no value). Over amorphous materials of all sorts, they were 1% high and 2% for 50 bond lengths, and 1% high and 13% for 53 coordination numbers. No formation energy or thermal conductivity was compared.", "properties": {"density": {"bar": "met", "least_change_taken_as_resolved": "12%"}, "Young's modulus": {"bar": "missed, with an error in a change of 21% (23% among films), against a bar of 11% and 64% for predicting no change", "least_change_taken_as_resolved": "26%"}, "refractive index": {"bar": "missed, with an error in a change of 4.1% among films, against a bar of 3.5% and 19% for predicting no change", "least_change_taken_as_resolved": "7%"}, "dielectric constant κ": {"bar": "missed, with an error in a change of 37% (45% among films), against a bar of 15% and 90% for predicting no change", "least_change_taken_as_resolved": "57%"}, "Tauc gap": {"bar": "missed, with an error in a change of 23%, against a bar of 9% and 39% for predicting no change", "least_change_taken_as_resolved": "26%"}, "mean bond length": {"bar": "missed, with an error in a change of 2.7% among films, against a bar of 2% and 22% for predicting no change", "least_change_taken_as_resolved": "4%"}, "mean coordination number": {"bar": "missed, with an error in a change of 13% (15% among films), against a bar of 10% and 69% for predicting no change", "least_change_taken_as_resolved": "17%"}}}, "atoms_in_the_cell": {"Nb": 10, "O": 69, "Si": 4, "Ti": 15, "W": 2}, "density_g_per_cm3": 4.128, "youngs_modulus_gpa": 81.101, "mean_coordination": 5.29, "mean_bond_length_angstrom": 1.895, "formation_energy_ev_per_atom": -3.008, "static_dielectric_constant": 21.319, "refractive_index": 2.187, "tauc_gap_ev": 4.075, "bulk_modulus_gpa": 61.076, "shear_modulus_gpa": 31.713, "electronic_dielectric_constant": 4.527, "hse06_gap_between_levels_at_gamma_ev": 4.007, "failures": [], "structure_from_the_learned_potential": {"cubic_cell_side_angstrom": 10.95, "positions_angstrom": {"Nb": [[1.295, 1.057, 3.781], [1.177, 3.787, 8.777], [2.314, 9.111, 2.666], [9.943, 7.539, 1.95], [5.352, 6.794, 8.444], [9.92, 10.564, 10.866], [9.364, 9.9, 7.539], [2.444, 0.842, 0.235], [1.805, 0.479, 8.042], [5.937, 10.776, 10.486]], "O": [[9.155, 0.927, 6.922], [3.315, 8.69, 1.226], [0.661, 0.208, 10.381], [10.154, 8.803, 0.393], [4.53, 3.645, 5.864], [6.959, 10.142, 2.939], [10.019, 6.137, 0.122], [4.813, 3.048, 8.506], [2.673, 2.21, 4.481], [3.183, 8.271, 4.106], [3.806, 7.736, 9.481], [5.715, 10.06, 8.935], [3.154, 10.814, 3.79], [6.373, 5.02, 8.715], [1.162, 4.685, 1.585], [0.904, 7.936, 2.216], [7.338, 1.864, 2.304], [4.878, 3.941, 0.424], [9.826, 9.237, 5.883], [3.558, 4.398, 2.8], [3.019, 5.763, 5.371], [6.319, 1.662, 10.292], [2.124, 8.002, 7.382], [2.993, 0.598, 6.626], [4.171, 0.193, 0.245], [8.913, 0.859, 3.974], [0.547, 5.485, 8.467], [0.777, 10.04, 4.097], [7.117, 4.73, 6.119], [5.524, 6.473, 1.763], [9.626, 8.389, 8.649], [9.938, 5.876, 2.804], [9.555, 3.605, 1.343], [0.367, 10.393, 7.585], [0.42, 2.023, 7.996], [2.59, 9.987, 9.096], [1.145, 7.756, 9.749], [4.557, 7.994, 6.701], [6.432, 4.307, 3.363], [8.049, 7.92, 1.704], [10.394, 3.355, 9.762], [7.752, 10.234, 0.356], [5.957, 7.021, 10.202], [5.734, 9.094, 0.883], [5.443, 10.429, 5.468], [5.318, 1.746, 4.11], [6.722, 8.047, 4.797], [9.017, 5.645, 8.863], [0.817, 7.622, 5.117], [3.29, 6.118, 0.667], [1.103, 4.418, 4.24], [6.809, 7.415, 7.496], [9.722, 0.677, 1.371], [0.186, 1.468, 5.215], [7.55, 9.77, 7.009], [7.379, 2.143, 5.33], [7.336, 4.518, 0.307], [9.32, 3.403, 6.949], [1.684, 10.908, 1.849], [7.969, 3.178, 9.074], [2.327, 4.213, 10.148], [2.667, 2.441, 1.086], [9.717, 8.516, 3.523], [2.443, 1.718, 9.45], [9.157, 0.291, 9.224], [4.074, 5.501, 7.839], [0.384, 2.228, 2.696], [2.429, 3.586, 7.31], [9.443, 3.361, 3.953]], "Si": [[4.018, 3.948, 7.408], [10.803, 8.832, 4.684], [2.404, 8.367, 8.917], [7.193, 9.27, 1.604]], "Ti": [[9.142, 4.493, 10.685], [9.137, 2.06, 2.422], [7.969, 4.634, 7.784], [6.056, 4.789, 1.66], [6.971, 0.838, 3.772], [9.364, 2.08, 5.419], [2.858, 4.171, 4.508], [9.496, 2.12, 8.348], [4.666, 7.504, 0.482], [2.585, 7.466, 5.681], [10.523, 6.903, 9.394], [10.765, 4.273, 2.98], [4.065, 0.725, 5.02], [6.284, 3.587, 5.019], [6.02, 3.421, 9.859]], "W": [[6.147, 8.824, 6.182], [2.814, 4.445, 1.037]]}}, "structure_relaxed_by_dft": {"cubic_cell_side_angstrom": 10.913, "positions_angstrom": {"Nb": [[1.269, 0.978, 3.82], [1.208, 3.792, 8.759], [2.262, 9.035, 2.706], [9.851, 7.465, 2.056], [5.34, 6.837, 8.434], [9.857, 10.345, 10.738], [9.339, 9.983, 7.491], [2.405, 0.79, 0.272], [1.819, 0.535, 7.989], [5.947, 10.814, 10.433]], "O": [[9.112, 0.962, 6.941], [3.202, 8.717, 1.19], [0.651, 0.072, 10.392], [10.15, 8.663, 0.543], [4.524, 3.57, 5.826], [6.915, 10.051, 2.923], [9.808, 6.025, 10.794], [4.893, 3.105, 8.476], [2.656, 2.18, 4.434], [3.268, 8.202, 4.058], [3.731, 7.717, 9.44], [5.73, 10.102, 8.877], [3.097, 10.728, 3.875], [6.479, 5.129, 8.694], [1.117, 4.564, 1.514], [0.868, 7.837, 2.318], [7.319, 1.73, 2.326], [4.842, 3.969, 0.394], [9.91, 8.859, 6.121], [3.592, 4.357, 2.758], [3.111, 5.695, 5.319], [6.405, 1.738, 10.237], [2.119, 8.009, 7.287], [3.065, 0.684, 6.626], [4.164, 0.232, 0.198], [8.868, 0.758, 4.036], [0.562, 5.466, 8.502], [0.72, 9.923, 4.195], [7.058, 4.754, 6.059], [5.431, 6.529, 1.814], [9.509, 8.841, 9.003], [9.853, 5.711, 2.672], [9.486, 3.406, 1.368], [0.377, 10.454, 7.467], [0.415, 2.085, 7.92], [2.574, 9.986, 9.009], [1.032, 7.811, 9.612], [4.541, 8.018, 6.641], [6.445, 4.285, 3.335], [7.97, 7.838, 1.731], [10.463, 3.314, 9.807], [7.714, 10.117, 0.311], [5.879, 6.989, 10.218], [5.65, 9.093, 0.858], [5.485, 10.439, 5.34], [5.306, 1.769, 4.049], [6.685, 7.96, 4.736], [9.094, 6.178, 8.091], [0.914, 7.443, 5.04], [3.197, 6.128, 0.715], [1.108, 4.378, 4.203], [6.778, 7.538, 7.504], [9.672, 0.471, 1.348], [0.166, 1.479, 5.228], [7.57, 9.799, 6.819], [7.348, 2.125, 5.337], [7.264, 4.538, 0.397], [9.247, 3.435, 6.937], [1.657, 10.85, 1.926], [8.122, 3.439, 9.182], [2.458, 4.205, 10.07], [2.644, 2.4, 1.094], [9.625, 8.349, 3.68], [2.345, 1.726, 9.464], [9.099, 0.497, 9.248], [4.151, 5.516, 7.745], [0.352, 2.127, 2.689], [2.464, 3.586, 7.292], [9.392, 3.278, 3.942]], "Si": [[4.053, 3.947, 7.368], [10.785, 8.643, 4.789], [2.345, 8.362, 8.834], [7.115, 9.188, 1.577]], "Ti": [[9.089, 4.297, 10.795], [9.123, 1.805, 2.45], [8.011, 4.832, 7.627], [5.955, 4.841, 1.698], [6.923, 0.745, 3.82], [9.319, 2.135, 5.456], [2.871, 4.128, 4.453], [9.498, 2.183, 8.425], [4.553, 7.515, 0.494], [2.675, 7.401, 5.632], [10.353, 6.938, 9.262], [10.734, 4.137, 2.963], [4.066, 0.769, 4.999], [6.261, 3.547, 4.97], [6.076, 3.504, 9.857]], "W": [[6.14, 8.811, 6.095], [2.801, 4.406, 0.995]]}}, "run_times": ["melt and quench on the learned potential PET-MAD-S 1.6 (with VASP's single points, to correct its pressure), 6 runs (96 to 103 atoms): 6,608 to 9,292 s each on 4 vCPUs (AMD EPYC).", "r²SCAN+rVV10 relaxation in VASP, 6 runs (96 to 103 atoms): 449 to 1,200 s each on 16 vCPUs (AMD EPYC, Intel Xeon).", "r²SCAN response to a field in VASP, 4 runs (96 to 100 atoms): 1,950 to 4,177 s each on 16 vCPUs (AMD EPYC, Intel Xeon).", "r²SCAN response to a field in VASP (again, by damped steps, as the Born charges had missed their sum rule), 3 runs (96 to 100 atoms): 2,463 to 6,486 s each on 16 vCPUs (AMD EPYC, Intel Xeon).", "r²SCAN+rVV10 force constants in VASP, 4 runs (96 to 100 atoms): 755 to 1,253 s each on 16 vCPUs (AMD EPYC, Intel Xeon).", "r²SCAN+rVV10 elastic constants in VASP, 6 runs (96 to 103 atoms): 1,020 to 2,108 s each on 16 vCPUs (AMD EPYC).", "HSE06 levels in VASP, 4 runs (96 to 100 atoms): 176 to 1,144 s each on 16 vCPUs (AMD EPYC, Intel Xeon).", "r²SCAN optical spectrum in VASP, 4 runs (96 to 100 atoms): 500 to 1,302 s each on 16 vCPUs (AMD EPYC, Intel Xeon)."]}